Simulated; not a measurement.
{"material": "amorphous Hf₅₄Al₁₉Si₁₉Sr₈ oxide", "family": "amorphous high-κ oxides", "design": {"base": "Hf", "second": "Si", "second_percent": 19, "third": "Al", "third_percent": 19, "fourth": "Sr", "fourth_percent": 8, "nitrogen": 0}, "nominal_atomic_percent": {"Al": 6.73, "Hf": 19.12, "O": 64.6, "Si": 6.73, "Sr": 2.83}, "method": "One cell of this glass, which learned potentials quenched from the melt and DFT then relaxed. One cell's values scatter about the glass's. Springs kept the hot anions from pairing. So fast a quench leaves more disorder than a real glass has, and the composition may really crystallise or unmix. VASP then calculated the cells in r²SCAN+rVV10 at one k-point, without spin. A cell counts as relaxed if no force is over 0.15 eV/Å. A learned potential proposes how the ions follow a strain or a field, and directions in which it slides are pinned. That can leave one cell's modulus a fifth too high. The moduli are Voigt's averages, an upper bound. Neighbours are counted within 1.32 times the cation's usual distance to its three nearest anions, and their means are over the cations. The mean bond length averages each kind of bond's median. The formation energy is from the elements' crystals and molecules, whose runs had their own cutoff and k-meshes, with no correction. The electrons' responses are plain r²SCAN's. The spectrum is of independent electrons on a finer mesh, with the empty bands raised by HSE06's shift. Tauc's line is fitted where α is 30,000 to 200,000 per cm, and no gap is given where it ends well below the cells' lowest transitions. The index is at 633 nm, from ε∞ in a finite field, with that spectrum's dispersion.", "check_against_measurements": {"summary": "Against measurements on dense films and bulk glasses of oxides and oxynitrides, this method's mean error, and its root-mean-square error in a change, were: density 1% low and 5% (45 cases); Young's modulus 18% low and 21% (29 cases); index 1% high and 3% (34 cases); dielectric constant κ 3% low and 37% (76 cases); Tauc gap 13% low and 23% (31 cases, and 1 with no value). Over amorphous materials of all sorts, they were 1% high and 2% for 50 bond lengths, and 1% high and 13% for 53 coordination numbers. No formation energy or thermal conductivity was compared.", "properties": {"density": {"bar": "met", "least_change_taken_as_resolved": "12%"}, "Young's modulus": {"bar": "missed, with an error in a change of 21% (23% among films), against a bar of 11% and 64% for predicting no change", "least_change_taken_as_resolved": "26%"}, "refractive index": {"bar": "missed, with an error in a change of 4.1% among films, against a bar of 3.5% and 19% for predicting no change", "least_change_taken_as_resolved": "7%"}, "dielectric constant κ": {"bar": "missed, with an error in a change of 37% (45% among films), against a bar of 15% and 90% for predicting no change", "least_change_taken_as_resolved": "57%"}, "Tauc gap": {"bar": "missed, with an error in a change of 23%, against a bar of 9% and 39% for predicting no change", "least_change_taken_as_resolved": "26%"}, "mean bond length": {"bar": "missed, with an error in a change of 2.7% among films, against a bar of 2% and 22% for predicting no change", "least_change_taken_as_resolved": "4%"}, "mean coordination number": {"bar": "missed, with an error in a change of 13% (15% among films), against a bar of 10% and 69% for predicting no change", "least_change_taken_as_resolved": "17%"}}}, "atoms_in_the_cell": {"Al": 6, "Hf": 19, "O": 64, "Si": 7, "Sr": 3}, "density_g_per_cm3": 6.852, "youngs_modulus_gpa": 120.383, "mean_coordination": 5.571, "mean_bond_length_angstrom": 2.043, "formation_energy_ev_per_atom": -3.462, "static_dielectric_constant": 14.369, "refractive_index": 1.908, "tauc_gap_ev": 5.833, "bulk_modulus_gpa": 92.205, "shear_modulus_gpa": 46.937, "electronic_dielectric_constant": 3.552, "hse06_gap_between_levels_at_gamma_ev": 5.27, "failures": [], "structure_from_the_learned_potential": {"cubic_cell_side_angstrom": 10.742, "positions_angstrom": {"Al": [[5.489, 10.587, 5.715], [4.27, 9.064, 1.29], [7.699, 6.764, 0.758], [7.304, 7.742, 5.958], [2.185, 10.553, 10.643], [1.114, 5.267, 3.102]], "Hf": [[2.032, 9.653, 6.19], [3.422, 0.439, 3.498], [10.454, 5.387, 9.708], [1.407, 2.892, 0.463], [9.844, 10.701, 9.725], [4.752, 7.947, 4.024], [3.771, 3.884, 3.375], [7.014, 5.131, 8.836], [6.778, 9.838, 10.292], [2.764, 6.064, 5.901], [6.459, 3.318, 5.411], [4.615, 1.797, 0.543], [1.994, 7.864, 9.555], [3.181, 4.773, 8.975], [8.41, 6.044, 3.714], [8.838, 2.584, 0.43], [10.018, 5.17, 6.136], [2.897, 2.469, 6.196], [4.951, 8.1, 7.805]], "O": [[5.939, 3.804, 3.444], [5.8, 1.075, 9.59], [5.3, 10.493, 1.041], [7.462, 8.553, 0.869], [10.028, 0.65, 2.684], [6.669, 6.962, 7.531], [1.218, 6.806, 2.38], [10.608, 3.072, 6.23], [3.625, 0.229, 5.577], [7.403, 5.34, 1.999], [5.45, 10.339, 3.941], [6.226, 3.0, 0.875], [2.872, 8.99, 0.286], [3.365, 3.149, 10.519], [5.136, 4.539, 8.998], [1.251, 3.925, 9.519], [4.45, 3.447, 5.317], [3.5, 9.25, 2.861], [0.215, 9.155, 1.825], [2.393, 0.989, 1.179], [8.167, 4.293, 4.768], [1.368, 6.222, 8.739], [1.426, 1.013, 6.797], [2.775, 8.902, 7.944], [1.419, 10.338, 4.077], [3.808, 6.473, 7.655], [0.823, 6.311, 6.068], [10.641, 1.546, 0.032], [8.015, 3.426, 9.639], [9.275, 7.038, 2.018], [1.694, 3.855, 2.182], [8.778, 6.718, 5.629], [2.211, 4.817, 4.382], [10.263, 4.053, 0.601], [5.575, 8.649, 5.885], [0.099, 9.28, 6.556], [8.257, 0.58, 0.269], [9.734, 9.313, 4.131], [2.996, 8.114, 5.333], [8.248, 9.844, 8.932], [6.879, 7.434, 4.113], [9.478, 5.131, 8.003], [9.937, 1.275, 8.22], [4.22, 2.012, 7.62], [4.289, 4.975, 1.738], [3.423, 6.412, 10.419], [4.325, 2.008, 2.536], [0.271, 7.249, 10.736], [4.887, 7.489, 1.792], [2.441, 2.18, 4.234], [6.114, 6.167, 10.719], [9.69, 0.703, 5.719], [0.862, 9.766, 9.737], [8.531, 6.11, 10.115], [3.372, 0.515, 9.569], [2.578, 4.239, 7.073], [5.308, 8.671, 9.65], [6.991, 3.916, 7.179], [8.075, 9.351, 6.099], [8.223, 2.878, 2.344], [4.337, 6.093, 4.459], [5.239, 10.365, 7.566], [6.534, 1.359, 5.717], [10.288, 5.139, 3.853]], "Si": [[9.561, 9.765, 5.707], [0.045, 7.546, 1.591], [0.086, 10.106, 3.154], [4.679, 6.189, 0.765], [6.86, 3.784, 2.14], [4.569, 0.758, 8.53], [10.631, 1.556, 6.789]], "Sr": [[7.627, 10.304, 2.774], [10.333, 2.653, 3.786], [7.523, 1.652, 7.959]]}}, "structure_relaxed_by_dft": {"cubic_cell_side_angstrom": 10.687, "positions_angstrom": {"Al": [[5.444, 10.521, 5.683], [4.246, 9.004, 1.26], [7.678, 6.747, 0.758], [7.252, 7.713, 5.924], [2.126, 10.475, 10.619], [1.125, 5.257, 3.104]], "Hf": [[2.02, 9.619, 6.152], [3.376, 0.446, 3.441], [10.399, 5.325, 9.646], [1.41, 2.865, 0.47], [9.785, 10.615, 9.664], [4.703, 7.922, 3.986], [3.759, 3.896, 3.352], [7.019, 5.124, 8.791], [6.734, 9.796, 10.249], [2.751, 6.038, 5.876], [6.43, 3.293, 5.378], [4.608, 1.787, 0.555], [1.996, 7.79, 9.48], [3.178, 4.706, 8.928], [8.372, 6.042, 3.689], [8.806, 2.549, 0.453], [9.966, 5.163, 6.091], [2.836, 2.468, 6.134], [4.919, 8.069, 7.775]], "O": [[5.923, 3.816, 3.434], [5.751, 1.067, 9.543], [5.272, 10.447, 1.058], [7.426, 8.521, 0.887], [9.959, 0.669, 2.653], [6.638, 6.923, 7.499], [1.245, 6.81, 2.416], [10.61, 3.072, 6.209], [3.6, 0.255, 5.538], [7.383, 5.325, 1.972], [5.4, 10.235, 3.916], [6.24, 2.971, 0.859], [2.839, 8.922, 0.28], [3.352, 3.129, 10.478], [5.131, 4.508, 8.946], [1.231, 3.847, 9.445], [4.422, 3.383, 5.277], [3.457, 9.187, 2.825], [0.223, 9.134, 1.777], [2.389, 0.954, 1.234], [8.145, 4.294, 4.77], [1.336, 6.15, 8.672], [1.416, 0.986, 6.784], [2.775, 8.885, 7.892], [1.402, 10.28, 4.05], [3.758, 6.462, 7.654], [0.82, 6.325, 6.023], [10.615, 1.493, 0.026], [8.031, 3.415, 9.596], [9.251, 7.013, 2.008], [1.743, 3.881, 2.157], [8.74, 6.721, 5.599], [2.173, 4.745, 4.4], [10.239, 4.01, 0.64], [5.536, 8.597, 5.865], [0.086, 9.232, 6.527], [8.206, 0.566, 0.268], [9.671, 9.26, 4.091], [3.001, 8.08, 5.301], [8.172, 9.79, 8.862], [6.825, 7.4, 4.091], [9.391, 5.102, 7.948], [9.861, 1.272, 8.182], [4.126, 2.02, 7.611], [4.323, 4.917, 1.694], [3.404, 6.355, 10.359], [4.337, 2.013, 2.543], [0.305, 7.17, 0.002], [4.869, 7.44, 1.77], [2.371, 2.151, 4.18], [6.112, 6.147, 10.631], [9.644, 0.717, 5.667], [0.841, 9.677, 9.667], [8.519, 6.108, 10.062], [3.326, 0.514, 9.57], [2.578, 4.237, 7.027], [5.251, 8.628, 9.632], [6.945, 3.889, 7.145], [8.002, 9.335, 6.053], [8.195, 2.863, 2.367], [4.287, 6.029, 4.401], [5.191, 10.317, 7.534], [6.502, 1.333, 5.673], [10.24, 5.132, 3.833]], "Si": [[9.499, 9.72, 5.669], [0.078, 7.514, 1.583], [0.075, 10.065, 3.121], [4.678, 6.147, 0.735], [6.839, 3.776, 2.131], [4.498, 0.758, 8.497], [10.575, 1.551, 6.763]], "Sr": [[7.567, 10.286, 2.779], [10.32, 2.647, 3.774], [7.459, 1.642, 7.928]]}}, "run_times": ["melt and quench on the learned potential PET-MAD-S 1.6 (with VASP's single points, to correct its pressure), 6 runs (99 to 101 atoms): 2,920 to 3,459 s each on 4 vCPUs (Intel Xeon).", "r²SCAN+rVV10 relaxation in VASP, 6 runs (99 to 101 atoms): 426 to 1,482 s each on 16 vCPUs (AMD EPYC).", "r²SCAN response to a field in VASP, 4 runs (99 to 101 atoms): 1,143 to 1,814 s each on 16 vCPUs (AMD EPYC).", "r²SCAN+rVV10 force constants in VASP, 4 runs (99 to 101 atoms): 623 to 901 s each on 16 vCPUs (AMD EPYC).", "r²SCAN+rVV10 elastic constants in VASP, 5 runs (99 to 101 atoms): 956 to 3,955 s each on 16 vCPUs (AMD EPYC).", "HSE06 levels in VASP, 4 runs (99 to 101 atoms): 182 to 245 s each on 16 vCPUs (AMD EPYC).", "r²SCAN optical spectrum in VASP, 4 runs (99 to 101 atoms): 445 to 863 s each on 16 vCPUs (AMD EPYC).", "r²SCAN+rVV10 elastic constants in VASP, with no result: 1,862 s on 16 vCPUs (AMD EPYC)."]}